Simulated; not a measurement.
{"subject": "Diffusion of one Ga adatom on bare α-quartz SiO₂(0001), closed by siloxane bridges", "series": ["Adatoms on bare α-quartz SiO₂(0001), closed by siloxane bridges, in which the adatom changes", "Ga adatoms on bare faces of compounds and semiconductors, in which the substrate changes"], "substrate": "The cell has H₁₄O₇₇Si₃₅ and one adatom, in 12.88 × 12.88 Å at 120°, and is 23.4 Å high. The slab was cut from the bulk crystal, with five planes of Si. Its lowest layers are held at the bulk's places, and their cut bonds are capped with OH. Its top was annealed with the learned potential PET-MAD-S 1.6, and r²SCAN+rVV10 then chose among several forms. Its lattice constants are r²SCAN+rVV10's. Its highest filled level lies at its back. The clean slab was relaxed in each semilocal method, also from one random shake, which found nothing lower by over 0.02 eV.", "method": {"r²SCAN+rVV10": "Plane-wave PAW in the DFT code, with a cutoff of 570 eV (the middle of a smooth one), 2 × 2 k-points centred on Γ, Gaussian smearing of 0.01 eV extrapolated to zero, and a dipole correction. Spin is collinear, with a free moment. Each site and saddle is converged to 0.03 eV/Å on DFT's own forces, and each saddle's DFT curvature along its path is negative or nearly zero, unless a doubt says otherwise. Forces had an SCF tolerance of 1e-6 eV an atom, which is looser than the default. Each energy had the default, and the program's search for lower electronic states.", "rev-vdW-DF2": "Converged in the same way in the same cell, with a cutoff of 510 eV. r²SCAN+rVV10's points didn't give its barriers, so it had a search of its own, from those paths.", "PBEsol": "Converged in the same way in the same cell, with a cutoff of 510 eV. r²SCAN+rVV10's points didn't give its barriers, so it had a search of its own, from those paths.", "HSE06+D3(BJ)": "Single points on r²SCAN+rVV10's structures, at 510 eV, with the search for lower electronic states. D3 has its published weights, under which its coefficients can jump along a path, so the barriers are HSE06's without it. Only each route's highest saddle was repeated.", "search": "The learned potential PET-MAD-S v1.6.0, corrected to this case's 255 r²SCAN+rVV10 points, proposed the structures. From 18 unlike places it found 5 sites and traced 6 paths between sites. Exchange with the surface's atoms isn't covered. Every energy here is DFT's, but which sites a saddle joins, and the stability of each point in other directions, rest on that corrected potential. Routes that stop at a minimum beneath the surface weren't sought.", "left_out": "The energies have no zero-point or thermal part, and no spin–orbit coupling. The cell is neutral, and the surface has no defects but those named."}, "known_errors": ["Against 87 measured barriers on flat faces, mostly of metals, r²SCAN+rVV10's median error is 26% (0.08 eV), more often too high than too low, which misses our mark of 20%. Between cases that share an adatom or a substrate and differ by over 0.1 eV, it has the right order in 169 of 186 pairs, with a mean error of 47% of the mean difference. The measurements have errors too, and those of different laboratories sometimes differ severalfold. Only 9 of them aren't on metals (Ge(001), Si(001), TiO2(110), graphene), and there the median error is 31% (0.09 eV), or 26% in PBEsol.", "Against 26 measured adsorption energies of metal atoms, nearly all on metals, r²SCAN+rVV10's median error is 26% (0.53 eV; always guessing the measured median gives 15%), and it binds too strongly in 21. That misses our mark of 10%.", "A harder search from other starts, begun on another potential, was made for 19 random cases of this sort (4 slower ones, on the less symmetric faces above all, had not ended, and may do worse). It changed 1 of 18 barriers by over 0.03 eV (+0.12 eV), and 3 more had a value in only one of the searches. Rearranged structures are only met by chance, and it met one over 0.1 eV below the usual search's lowest in 4 of those cases. In one its lowest site was 0.1 eV (3%) lower.", "Thicker or wider slabs of this sort weren't tried with an adatom."], "meanings": "An adsorption energy is from the clean slab and the free atom, and is negative where the atom binds. A barrier for hopping is the highest saddle on the lowest route that was found from the adatom's lowest site to a copy of it, less that site's energy. A structure counts as rearranged, and not as a site, if an atom of the slab has left its place, or if the adatom lies over 2 Å below where it would touch the slab from above (by covalent radii).", "doubts": ["Some of these results are doubtful; see the notes after them."], "energies_eV": {"barrier for hopping, in the easiest direction": {"r²SCAN+rVV10": 0.078, "rev-vdW-DF2": 0.063, "PBEsol": 0.07, "HSE06": 0.04}, "adsorption energy": {"r²SCAN+rVV10": -0.262, "rev-vdW-DF2": -0.255, "PBEsol": -0.164, "HSE06+D3(BJ)": -0.397}}, "agreement_between_methods": ["The barrier for hopping spans 0.038 eV among these 4 methods, or 61% of their mean size.", "The adsorption energy spans 0.233 eV among these 4 methods, or 86% of their mean size.", "They agree on the sign of each energy that more than one of them gives."], "rates_per_second": {"about": "At 25, 100, 250 and 400 °C, for crossing one copy of that saddle from the site that its barrier counts from, by transition-state theory with no tunnelling or recrossing. The prefactors haven't been checked against measurements, and an error of 0.1 eV in a barrier changes a rate 49-fold at 25 °C and 5.6-fold at 400 °C.", "hopping, in the easiest direction": {"prefactor": "6.2e12, 7.8e12, 1.1e13, 1.4e13 (assumed to be kT/h, so these rates may be tenfold off or more)", "note": "The barrier is under 3 kT from 25 °C in rev-vdW-DF2, PBEsol and HSE06, and from 100 °C in r²SCAN+rVV10. The motion is then no longer by separate hops, and the rate is only a scale.", "r²SCAN+rVV10": "3.0e11, 6.9e11, 1.9e12, 3.7e12", "rev-vdW-DF2": "5.3e11, 1.1e12, 2.7e12, 4.7e12", "PBEsol": "4.1e11, 8.8e11, 2.3e12, 4.2e12", "HSE06": "1.3e12, 2.2e12, 4.5e12, 7.0e12", "fastest_over_slowest": "4.4, 3.3, 2.3, 1.9"}}, "routes_in_r²SCAN+rVV10": {"barrier for hopping, in the easiest direction": "Routes of this height span the whole plane. On the corrected potential one of them has 4 moves, of 2.2, 0.5, 1.6 and 1.3 Å, and advances by (0.9, -4.8) Å."}, "sites_and_saddles_in_r²SCAN+rVV10": {"lowest site": {"nearest_neighbours_A": "1 O at 2.89, 1 O at 3.14, 1 O at 3.60, 1 O at 3.70, 1 Si at 3.84, 1 Si at 3.99", "height_over_the_clean_slab's_outermost_atom_A": 2.46, "most_displaced_atom_of_the_slab": "O, by 0.03 Å", "adatom's_Bader_charge_e": 0.06, "adatom's_Hirshfeld_moment_muB": 0.84, "cell's_moment_muB": 1.0, "highest_filled_and_lowest_empty_level_at_the_sampled_k_points_from_the_vacuum_eV": {"r²SCAN+rVV10": [-3.1, -2.42], "HSE06+D3(BJ)": [-3.24, -2.14]}, "atoms_around_the_adatom_A": "Ga 0.00 0.00 0.00; O -0.07 -1.52 -2.46; O 0.99 1.55 -2.54; O -2.17 0.94 -2.72; O 2.43 -0.65 -2.71; Si 1.40 -1.81 -3.09; Si 2.35 0.90 -3.10; O -2.68 -1.63 -2.54; Si -1.34 -2.28 -3.10; O -0.99 3.25 -2.46"}, "saddle of the hop": {"energy_over_the_lowest_site_eV": 0.078, "nearest_neighbours_A": "1 O at 2.95, 1 O at 3.43, 1 Si at 3.70, 1 O at 3.79", "height_over_the_clean_slab's_outermost_atom_A": 2.73, "most_displaced_atom_of_the_slab": "O, by 0.01 Å", "adatom's_Bader_charge_e": 0.05, "adatom's_Hirshfeld_moment_muB": 0.88, "cell's_moment_muB": 1.0, "highest_filled_and_lowest_empty_level_at_the_sampled_k_points_from_the_vacuum_eV": {"r²SCAN+rVV10": [-3.11, -2.45], "HSE06+D3(BJ)": [-3.26, -2.15]}, "adatom's_rough_share_of_the_motion_along_the_path": 0.9, "atoms_around_the_adatom_A": "Ga 0.00 0.00 0.00; O 0.88 0.07 -2.81; O -1.11 1.76 -2.73; Si 0.35 1.50 -3.36; O -2.30 -0.53 -2.96; O -0.18 -3.00 -2.74; Si 2.23 -0.58 -3.38"}, "other site 1": {"energy_over_the_lowest_site_eV": 0.071, "nearest_neighbours_A": "1 O at 3.07, 1 O at 3.17, 1 Si at 3.58, 1 O at 3.84, 1 Si at 3.95", "height_over_the_clean_slab's_outermost_atom_A": 2.79, "most_displaced_atom_of_the_slab": "O, by 0.03 Å", "adatom's_Bader_charge_e": 0.05, "adatom's_Hirshfeld_moment_muB": 0.88, "cell's_moment_muB": 1.0, "highest_filled_and_lowest_empty_level_at_the_sampled_k_points_from_the_vacuum_eV": {"r²SCAN+rVV10": [-3.14, -2.39]}, "atoms_around_the_adatom_A": "Ga 0.00 0.00 0.00; O -1.11 -0.30 -2.85; O 1.49 -0.20 -2.79; Si 0.23 -0.97 -3.44; O -0.61 2.27 -3.03; Si -1.64 1.12 -3.41; O 0.31 -2.52 -3.04"}}, "in_the_other_searches": {"rev-vdW-DF2": {"lowest site": {"nearest_neighbours_A": "1 O at 2.95, 1 O at 3.21, 1 O at 3.62, 1 O at 3.80, 1 Si at 3.93", "size_of_the_adatom's_moment_muB": 0.82}, "saddle of the easiest hop": {"nearest_neighbours_A": "1 O at 3.17, 1 O at 3.33, 1 O at 3.69, 1 Si at 3.79, 1 Si at 4.12", "size_of_the_adatom's_moment_muB": 0.87}}, "PBEsol": {"lowest site": {"nearest_neighbours_A": "1 O at 2.80, 1 O at 3.06, 1 O at 3.57, 1 O at 3.63, 1 Si at 3.76, 1 Si at 3.92", "size_of_the_adatom's_moment_muB": 0.81}, "saddle of the easiest hop": {"nearest_neighbours_A": "1 O at 2.89, 1 O at 3.31, 1 Si at 3.55, 1 O at 3.89, 1 O at 3.99", "size_of_the_adatom's_moment_muB": 0.85}}}, "clean_surface": {"band_edges_on_a_Γ_centred_3x3_mesh_from_the_vacuum_eV": {"r²SCAN+rVV10": [-8.75, -2.25], "HSE06+D3(BJ)": [-9.68, -1.99]}, "the_same_at_the_k_points_of_the_adatom's_runs,_which_can_miss_the_edges": {"r²SCAN+rVV10": [-8.75, -2.25], "HSE06+D3(BJ)": [-9.68, -1.99]}}, "free_atom": {"moment_muB": {"r²SCAN+rVV10": 1.0, "rev-vdW-DF2": 1.0, "PBEsol": 1.0, "HSE06+D3(BJ)": 1.0}}, "notes_on_the_results": {"doubts": ["The search in r²SCAN+rVV10 and rev-vdW-DF2 ended with a site or path that DFT hadn't converged and that might change a barrier."]}, "run_times": ["r²SCAN+rVV10 relaxation of a clean slab (126 atoms): 133 s on 16 vCPUs (AMD EPYC).", "search for sites and paths on the learned potential PET-MAD-S v1.6.0 (127 atoms): 636 s on 16 vCPUs (AMD EPYC).", "r²SCAN+rVV10 single points that steer the search in the DFT code, 23 runs (127 atoms): 187 to 1,364 s each on 16 vCPUs (AMD EPYC, AMD EPYC 9755, Intel Xeon, Intel Xeon 6975P-C).", "search for sites and paths on the learned potential PET-MAD-S v1.6.0, corrected to the DFT points so far, 36 runs (127 atoms): 212 to 12,827 s each on 16 vCPUs (AMD EPYC, Intel Xeon).", "r²SCAN+rVV10 points that settle a minimum, and its search for lower states, in the DFT code, 2 runs (127 atoms): 721 to 1,122 s each on 16 vCPUs (AMD EPYC).", "r²SCAN+rVV10 points that settle a saddle, and its search for lower states, in the DFT code, 10 runs (127 atoms): 507 to 10,607 s each on 16 vCPUs (AMD EPYC, Intel Xeon).", "r²SCAN+rVV10 points that settle a saddle, and its search for lower states, in the DFT code, 7 runs (127 atoms): 93 to 412 s each on one H100.", "r²SCAN+rVV10 single points that steer the search in the DFT code (127 atoms): 13 s on one H100.", "r²SCAN+rVV10 points that settle a minimum, and its search for lower states, in the DFT code, 4 runs (127 atoms): 57 to 117 s each on one H100.", "r²SCAN+rVV10 single point of a clean slab, with the search for lower states, in the DFT code (126 atoms): 94 s on 16 vCPUs (AMD EPYC).", "r²SCAN+rVV10 states of a free atom in the DFT code (1 atoms): 394 s on 8 vCPUs (Intel Xeon).", "r²SCAN+rVV10 single point of a clean slab, for its band edges, in the DFT code (126 atoms): 9 s on one H200.", "r²SCAN+rVV10 single points for the adatom's vibrations in the DFT code, 3 runs (127 atoms): 33 to 41 s each on one H100.", "rev-vdW-DF2 relaxation of a clean slab, 2 runs (126 atoms): 51 to 111 s each on 16 vCPUs (AMD EPYC).", "rev-vdW-DF2 single point of a clean slab, with the search for lower states, in the DFT code (126 atoms): 117 s on 16 vCPUs (AMD EPYC).", "rev-vdW-DF2 states of a free atom in the DFT code (1 atoms): 200 s on 8 vCPUs (AMD EPYC).", "rev-vdW-DF2 points that settle a minimum, and its search for lower states, in the DFT code, 7 runs (127 atoms): 36 to 118 s each on one H100.", "rev-vdW-DF2 points that settle a saddle, and its search for lower states, in the DFT code, 25 runs (127 atoms): 62 to 519 s each on one H100.", "rev-vdW-DF2 single points that steer the search in the DFT code, 34 runs (127 atoms): 11 to 27 s each on one H100.", "PBEsol relaxation of a clean slab, 2 runs (126 atoms): 35 to 86 s each on 16 vCPUs (AMD EPYC).", "PBEsol single point of a clean slab, with the search for lower states, in the DFT code (126 atoms): 106 s on 16 vCPUs (AMD EPYC).", "PBEsol states of a free atom in the DFT code (1 atoms): 43 s on 8 vCPUs (AMD EPYC).", "PBEsol points that settle a minimum, and its search for lower states, in the DFT code, 9 runs (127 atoms): 47 to 118 s each on one H100.", "PBEsol points that settle a saddle, and its search for lower states, in the DFT code, 34 runs (127 atoms): 47 to 231 s each on one H100.", "PBEsol single points that steer the search in the DFT code, 38 runs (127 atoms): 10 to 19 s each on one H100.", "HSE06+D3(BJ) single point of a clean slab, with the search for lower states, in the DFT code (126 atoms): 33 s on one H200.", "HSE06+D3(BJ) states of a free atom in the DFT code (1 atoms): 113 s on 8 vCPUs (AMD EPYC).", "HSE06+D3(BJ) single point of a clean slab, for its band edges, in the DFT code (126 atoms): 13 s on one H100.", "HSE06+D3(BJ) single points, with the search for lower states, in the DFT code (127 atoms): 177 s on one H100."]}